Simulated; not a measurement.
{"formula": "La2Fe5B4", "space_group": "Fmmm", "property": "Bader charges", "method": {"name": "r²SCAN, with Bader's analysis of the density", "program": "our DFT code", "known_error": "In our tests on over 100 crystals, our DFT code's and VASP's mean charges of an element differed by 0.01 e in the median, and by about 0.3 e at most, in perchlorates, where our DFT code's match a calculation with all the electrons."}, "notes": ["Sites are numbered by element in the order of the structure's list, and are given only where an element's atoms differ by 0.05 e or more.", "A Bader charge is not an oxidation state: in a salt it's usually smaller, and in an alloy it also counts how the atoms share the space.", "Our own script averages the atoms' charges, and gives any maximum of the density on a bond between two like atoms of a non-metal or metalloid to those atoms.", "Electrons between the atoms, as in an electride, count as an atom's unless the density has a maximum there.", "The remaining notes are on the crystal's structure and ground state.", "r²SCAN puts the magnetic metals Cr, Fe and Co too low in energy beside many of their compounds, so one that has been made can seem unstable, most of all where that element is among its competing phases.", "r²SCAN can give a metal moments that are too large, or that the real one lacks, and can choose the wrong order."], "caution": "The crystal's structure or ground state is in some doubt; see the notes after the results.", "structure": {"cell": {"a": 5.248, "b": 9.832, "c": 10.959}, "sites": [["La", "8i", 0, 0, 0.3498], ["Fe", "4a", 0, 0, 0], ["Fe", "8e", 0.25, 0.25, 0], ["Fe", "8f", 0.25, 0.25, 0.25], ["B", "16m", 0, 0.1664, 0.1319]], "relaxed_in": "r²SCAN", "starting_structure": "a calculated one from the Alexandria database"}, "values": {"mean_charges_e": {"La": 1.41, "Fe": 0.11, "B": -0.84}, "charges_of_unlike_sites_e": {"Fe1": 0.09, "Fe2": 0.23, "Fe3": 0.0}, "mean_basin_volumes_Å3": {"La": 19.3, "Fe": 11.9, "B": 10.8}}, "ground_state": {"method": "r²SCAN", "program": "our DFT code", "energy_above_hull_meV_per_atom": 104, "magnetic_order": "ferrimagnetic"}, "notes_on_the_results": {"notes": ["The remaining notes are on the crystal's structure and ground state.", "Another structure of this formula, one built by analogy with a form of La₂Ni₅B₄, in space group C2/m, lies 6 meV per atom below the crystal."]}, "run_times": {"this_property": ["Our DFT code, r²SCAN single point with Bader charges (11 atoms, 768 k-points, spin-polarised): 40 s on 16 vCPUs (AMD EPYC)."]}}